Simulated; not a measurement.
{"material": "amorphous Y₀.₇Hf₀.₃O₁.₆₅ on GaN", "family": "amorphous insulators on GaN and silicon carbide", "design": {"channel": "GaN", "host": "Y", "guest": "Hf", "share": 0.3, "nitrogen": 0}, "what": "one periodic stack of amorphous Y₀.₇Hf₀.₃O₁.₆₅ and GaN(0001), with two interfaces", "formula": "Ga120Hf12Y28H18N120O75", "method": "Quenched from the melt with the learned potential PET-MAD, and partly relaxed in r²SCAN with the channel's inner planes held. The barriers use this stack's line-up, HSE06 edges for the channel, and dielectric-dependent PBE0 edges for the vibrating glass. The channel is two mirrored halves, whose backs are capped with hydrogen and face each other across a gap.", "check_against_measurements": {"summary": "Barriers for holes were compared with 18 photoemission values from three groups, mostly of simple oxides on GaN. A change of insulator within one group's values was 0.63 eV off, against 1.03 eV for predicting no change, but among the metal oxides alone it was hardly better than predicting no change. Barriers for electrons failed the same check (1.6 eV off, no better than no change), and oxynitrides, the interface's own dipole and the other properties are unchecked.", "properties": {"barrier for holes": {"bar": "missed, with an error in a change of 0.63 eV, where 0.5 was allowed and predicting no change gives 1.03", "least_change_taken_as_resolved": "0.65 eV"}}, "failed": {"barrier for electrons": "an error in a change of 1.63 eV, against a bar of 0.50 and 1.60 for predicting no change"}}, "known_limit": "Against 12 measured cases on GaN and SiC, ten of this method's conduction edges were within about 0.8 eV, as often high as low. MgO's was about 3 eV too low, and that of an oxide of Al and Ti 1.5 eV too high. So a change in the barrier for electrons between insulators was no better than predicting none.", "caveats": ["By our own rule, a cell is partly crystallised if its cations' strongest Bragg peak is over half a perfect crystal's. Glassy ones have 0.15 to 0.4 of it, and some lie between.", "The hybrid's gaps of these glasses can miss those of real films by about 2 eV either way. Silica's is 9.9 eV against a measured 8.9 (Afanas'ev and Stesmans, 2000), and MgO's barriers on GaN are 2.3 eV for holes and 0.1 for electrons, against a measured 1.2 and 2.8 (Supardan and colleagues, 2019)."], "quench_ps": 13.8, "partly_crystallised": false, "strongest_bragg_peak_of_the_cations": 0.284, "barriers_ev": {"electrons": 1.214, "holes": 1.524}, "r2scan_gap_at_one_k_point_ev": 2.254, "largest_force_left_ev_angstrom": 0.048, "structure_from_learned_potential": {"lattice_angstrom": [[9.567, 5.524, 0.0], [-9.567, 5.524, 0.0], [0.0, 0.0, 45.698]], "sites_fractional": [["Ga", 0.0034, 0.5002, 0.6149], ["Ga", 0.1659, 0.8325, 0.6149], ["Ga", 0.0035, 0.9985, 0.6118], ["Ga", 0.1684, 0.3317, 0.6147], ["Ga", 0.3383, 0.672, 0.6161], ["Ga", 0.3407, 0.1667, 0.6126], ["Ga", 0.5013, 0.498, 0.6124], ["Ga", 0.6678, 0.8348, 0.6124], ["Ga", 0.5089, 0.0054, 0.6177], ["Ga", 0.6717, 0.337, 0.6134], ["Ga", 0.8301, 0.6692, 0.615], ["Ga", 0.8386, 0.1657, 0.6139], ["N", 0.1705, 0.6673, 0.6008], ["N", 0.3374, 0.9981, 0.6012], ["N", 0.1728, 0.1686, 0.5999], ["N", 0.3336, 0.5015, 0.6013], ["N", 0.5006, 0.8373, 0.6005], ["N", 0.504, 0.3334, 0.599], ["N", 0.6648, 0.666, 0.5991], ["N", 0.837, 0.0001, 0.599], ["N", 0.6717, 0.1689, 0.6007], ["N", 0.8377, 0.5038, 0.6006], ["N", 0.0006, 0.831, 0.5995], ["N", 0.0041, 0.3339, 0.6004], ["Ga", 0.1674, 0.6668, 0.5579], ["Ga", 0.3342, 0.9989, 0.5579], ["Ga", 0.1677, 0.1674, 0.557], ["Ga", 0.3329, 0.5006, 0.5577], ["Ga", 0.4993, 0.834, 0.5578], ["Ga", 0.5007, 0.3333, 0.5566], ["Ga", 0.667, 0.6667, 0.5568], ["Ga", 0.8337, 0.0002, 0.5567], ["Ga", 0.6666, 0.1662, 0.5577], ["Ga", 0.8342, 0.5009, 0.5577], ["Ga", 0.0001, 0.8323, 0.5571], ["Ga", 0.0004, 0.3336, 0.5575], ["N", 0.0, 0.5, 0.5431], ["N", 0.1667, 0.8333, 0.5431], ["N", 0.0, 0.0, 0.5431], ["N", 0.1667, 0.3333, 0.5431], ["N", 0.3333, 0.6667, 0.5431], ["N", 0.3333, 0.1667, 0.5431], ["N", 0.5, 0.5, 0.5431], ["N", 0.6667, 0.8333, 0.5431], ["N", 0.5, 0.0, 0.5431], ["N", 0.6667, 0.3333, 0.5431], ["N", 0.8333, 0.6667, 0.5431], ["N", 0.8333, 0.1667, 0.5431], ["Ga", 0.0, 0.5, 0.5003], ["Ga", 0.1667, 0.8333, 0.5003], ["Ga", 0.0, 0.0, 0.5003], ["Ga", 0.1667, 0.3333, 0.5003], ["Ga", 0.3333, 0.6667, 0.5003], ["Ga", 0.3333, 0.1667, 0.5003], ["Ga", 0.5, 0.5, 0.5003], ["Ga", 0.6667, 0.8333, 0.5003], ["Ga", 0.5, 0.0, 0.5003], ["Ga", 0.6667, 0.3333, 0.5003], ["Ga", 0.8333, 0.6667, 0.5003], ["Ga", 0.8333, 0.1667, 0.5003], ["N", 0.1667, 0.6667, 0.4863], ["N", 0.3333, 1.0, 0.4863], ["N", 0.1667, 0.1667, 0.4863], ["N", 0.3333, 0.5, 0.4863], ["N", 0.5, 0.8333, 0.4863], ["N", 0.5, 0.3333, 0.4863], ["N", 0.6667, 0.6667, 0.4863], ["N", 0.8333, 1.0, 0.4863], ["N", 0.6667, 0.1667, 0.4863], ["N", 0.8333, 0.5, 0.4863], ["N", 0.0, 0.8333, 0.4863], ["N", 1.0, 0.3333, 0.4863], ["Ga", 0.1667, 0.6667, 0.4435], ["Ga", 0.3333, 1.0, 0.4435], ["Ga", 0.1667, 0.1667, 0.4435], ["Ga", 0.3333, 0.5, 0.4435], ["Ga", 0.5, 0.8333, 0.4435], ["Ga", 0.5, 0.3333, 0.4435], ["Ga", 0.6667, 0.6667, 0.4435], ["Ga", 0.8333, 1.0, 0.4435], ["Ga", 0.6667, 0.1667, 0.4435], ["Ga", 0.8333, 0.5, 0.4435], ["Ga", 0.0, 0.8333, 0.4435], ["Ga", 1.0, 0.3333, 0.4435], ["N", 0.0, 0.5, 0.4295], ["N", 0.1667, 0.8333, 0.4295], ["N", 0.0, 0.0, 0.4295], ["N", 0.1667, 0.3333, 0.4295], ["N", 0.3333, 0.6667, 0.4295], ["N", 0.3333, 0.1667, 0.4295], ["N", 0.5, 0.5, 0.4295], ["N", 0.6667, 0.8333, 0.4295], ["N", 0.5, 0.0, 0.4295], ["N", 0.6667, 0.3333, 0.4295], ["N", 0.8333, 0.6667, 0.4295], ["N", 0.8333, 0.1667, 0.4295], ["Ga", 0.0, 0.5, 0.3866], ["Ga", 0.1667, 0.8333, 0.3866], ["Ga", 0.0, 0.0, 0.3866], ["Ga", 0.1667, 0.3333, 0.3866], ["Ga", 0.3333, 0.6667, 0.3866], ["Ga", 0.3333, 0.1667, 0.3866], ["Ga", 0.5, 0.5, 0.3866], ["Ga", 0.6667, 0.8333, 0.3866], ["Ga", 0.5, 0.0, 0.3866], ["Ga", 0.6667, 0.3333, 0.3866], ["Ga", 0.8333, 0.6667, 0.3866], ["Ga", 0.8333, 0.1667, 0.3866], ["N", 0.1667, 0.6667, 0.3726], ["N", 0.3333, 1.0, 0.3726], ["N", 0.1667, 0.1667, 0.3726], ["N", 0.3333, 0.5, 0.3726], ["N", 0.5, 0.8333, 0.3726], ["N", 0.5, 0.3333, 0.3726], ["N", 0.6667, 0.6667, 0.3726], ["N", 0.8333, 1.0, 0.3726], ["N", 0.6667, 0.1667, 0.3726], ["N", 0.8333, 0.5, 0.3726], ["N", 0.0, 0.8333, 0.3726], ["N", 1.0, 0.3333, 0.3726], ["H", 0.3333, 1.0, 0.3503], ["H", 0.1667, 0.1667, 0.3503], ["H", 0.3333, 0.5, 0.3503], ["H", 0.5, 0.8333, 0.3503], ["H", 0.6667, 0.6667, 0.3503], ["H", 0.6667, 0.1667, 0.3503], ["H", 0.8333, 0.5, 0.3503], ["H", 0.0, 0.8333, 0.3503], ["H", 1.0, 0.3333, 0.3503], ["Ga", 0.0031, 0.5047, 0.0022], ["Ga", 0.1705, 0.8333, 0.0006], ["Ga", 0.9987, 0.9986, 0.0006], ["Ga", 0.1657, 0.3362, 0.9997], ["Ga", 0.3385, 0.6687, 0.003], ["Ga", 0.332, 0.1699, 0.9999], ["Ga", 0.5008, 0.5011, 0.9996], ["Ga", 0.6656, 0.8352, 0.0013], ["Ga", 0.5013, 0.0014, 0.0005], ["Ga", 0.6723, 0.3334, 0.999], ["Ga", 0.8299, 0.6631, 0.9973], ["Ga", 0.8319, 0.1648, 0.9999], ["N", 0.1709, 0.6689, 0.0155], ["N", 0.3345, 0.0035, 0.0136], ["N", 0.1646, 0.1674, 0.0141], ["N", 0.3338, 0.4981, 0.0145], ["N", 0.5013, 0.8372, 0.0157], ["N", 0.503, 0.3343, 0.0128], ["N", 0.6677, 0.6681, 0.0137], ["N", 0.8343, 0.0002, 0.0142], ["N", 0.6673, 0.1668, 0.0144], ["N", 0.8344, 0.5025, 0.0141], ["N", 0.9995, 0.8309, 0.0128], ["N", 0.9979, 0.3332, 0.0139], ["Ga", 0.1673, 0.6672, 0.0576], ["Ga", 0.3337, 0.0007, 0.0566], ["Ga", 0.1665, 0.1668, 0.0567], ["Ga", 0.3335, 0.4991, 0.057], ["Ga", 0.5005, 0.8344, 0.0576], ["Ga", 0.5008, 0.3336, 0.0561], ["Ga", 0.6674, 0.6667, 0.0564], ["Ga", 0.8337, 0.0003, 0.0569], ["Ga", 0.6668, 0.1669, 0.0568], ["Ga", 0.833, 0.5005, 0.0566], ["Ga", 0.9993, 0.8322, 0.0561], ["Ga", 0.9997, 0.3329, 0.0567], ["N", 0.0, 0.5, 0.0708], ["N", 0.1667, 0.8333, 0.0708], ["N", 0.0, 0.0, 0.0708], ["N", 0.1667, 0.3333, 0.0708], ["N", 0.3333, 0.6667, 0.0708], ["N", 0.3333, 0.1667, 0.0708], ["N", 0.5, 0.5, 0.0708], ["N", 0.6667, 0.8333, 0.0708], ["N", 0.5, 0.0, 0.0708], ["N", 0.6667, 0.3333, 0.0708], ["N", 0.8333, 0.6667, 0.0708], ["N", 0.8333, 0.1667, 0.0708], ["Ga", 0.0, 0.5, 0.1137], ["Ga", 0.1667, 0.8333, 0.1137], ["Ga", 0.0, 0.0, 0.1137], ["Ga", 0.1667, 0.3333, 0.1137], ["Ga", 0.3333, 0.6667, 0.1137], ["Ga", 0.3333, 0.1667, 0.1137], ["Ga", 0.5, 0.5, 0.1137], ["Ga", 0.6667, 0.8333, 0.1137], ["Ga", 0.5, 0.0, 0.1137], ["Ga", 0.6667, 0.3333, 0.1137], ["Ga", 0.8333, 0.6667, 0.1137], ["Ga", 0.8333, 0.1667, 0.1137], ["N", 0.1667, 0.6667, 0.1277], ["N", 0.3333, 1.0, 0.1277], ["N", 0.1667, 0.1667, 0.1277], ["N", 0.3333, 0.5, 0.1277], ["N", 0.5, 0.8333, 0.1277], ["N", 0.5, 0.3333, 0.1277], ["N", 0.6667, 0.6667, 0.1277], ["N", 0.8333, 1.0, 0.1277], ["N", 0.6667, 0.1667, 0.1277], ["N", 0.8333, 0.5, 0.1277], ["N", 0.0, 0.8333, 0.1277], ["N", 1.0, 0.3333, 0.1277], ["Ga", 0.1667, 0.6667, 0.1705], ["Ga", 0.3333, 1.0, 0.1705], ["Ga", 0.1667, 0.1667, 0.1705], ["Ga", 0.3333, 0.5, 0.1705], ["Ga", 0.5, 0.8333, 0.1705], ["Ga", 0.5, 0.3333, 0.1705], ["Ga", 0.6667, 0.6667, 0.1705], ["Ga", 0.8333, 1.0, 0.1705], ["Ga", 0.6667, 0.1667, 0.1705], ["Ga", 0.8333, 0.5, 0.1705], ["Ga", 0.0, 0.8333, 0.1705], ["Ga", 1.0, 0.3333, 0.1705], ["N", 0.0, 0.5, 0.1845], ["N", 0.1667, 0.8333, 0.1845], ["N", 0.0, 0.0, 0.1845], ["N", 0.1667, 0.3333, 0.1845], ["N", 0.3333, 0.6667, 0.1845], ["N", 0.3333, 0.1667, 0.1845], ["N", 0.5, 0.5, 0.1845], ["N", 0.6667, 0.8333, 0.1845], ["N", 0.5, 0.0, 0.1845], ["N", 0.6667, 0.3333, 0.1845], ["N", 0.8333, 0.6667, 0.1845], ["N", 0.8333, 0.1667, 0.1845], ["Ga", 0.0, 0.5, 0.2273], ["Ga", 0.1667, 0.8333, 0.2273], ["Ga", 0.0, 0.0, 0.2273], ["Ga", 0.1667, 0.3333, 0.2273], ["Ga", 0.3333, 0.6667, 0.2273], ["Ga", 0.3333, 0.1667, 0.2273], ["Ga", 0.5, 0.5, 0.2273], ["Ga", 0.6667, 0.8333, 0.2273], ["Ga", 0.5, 0.0, 0.2273], ["Ga", 0.6667, 0.3333, 0.2273], ["Ga", 0.8333, 0.6667, 0.2273], ["Ga", 0.8333, 0.1667, 0.2273], ["N", 0.1667, 0.6667, 0.2413], ["N", 0.3333, 1.0, 0.2413], ["N", 0.1667, 0.1667, 0.2413], ["N", 0.3333, 0.5, 0.2413], ["N", 0.5, 0.8333, 0.2413], ["N", 0.5, 0.3333, 0.2413], ["N", 0.6667, 0.6667, 0.2413], ["N", 0.8333, 1.0, 0.2413], ["N", 0.6667, 0.1667, 0.2413], ["N", 0.8333, 0.5, 0.2413], ["N", 0.0, 0.8333, 0.2413], ["N", 1.0, 0.3333, 0.2413], ["H", 0.3333, 1.0, 0.2637], ["H", 0.1667, 0.1667, 0.2637], ["H", 0.3333, 0.5, 0.2637], ["H", 0.5, 0.8333, 0.2637], ["H", 0.6667, 0.6667, 0.2637], ["H", 0.6667, 0.1667, 0.2637], ["H", 0.8333, 0.5, 0.2637], ["H", 0.0, 0.8333, 0.2637], ["H", 1.0, 0.3333, 0.2637], ["O", 0.7872, 0.1648, 0.9023], ["Y", 0.3672, 0.0436, 0.9292], ["Y", 0.0039, 0.8175, 0.9341], ["O", 0.2683, 0.9908, 0.7151], ["Y", 0.2225, 0.4481, 0.8806], ["O", 0.9229, 0.7646, 0.8867], ["O", 0.5119, 0.5183, 0.9593], ["Y", 0.377, 0.8044, 0.8722], ["O", 0.35, 0.6774, 0.658], ["O", 0.0854, 0.4191, 0.729], ["O", 0.8251, 0.6572, 0.9567], ["O", 0.4803, 0.2654, 0.7634], ["Hf", 0.0153, 0.5511, 0.739], ["O", 0.3492, 0.6461, 0.9085], ["Y", 0.9938, 0.6095, 0.8763], ["O", 0.0441, 0.0729, 0.7088], ["O", 0.3347, 0.2877, 0.7035], ["Y", 0.1877, 0.2827, 0.8059], ["O", 0.7929, 0.4314, 0.8979], ["O", 0.8449, 0.1555, 0.6541], ["O", 0.1774, 0.7705, 0.9072], ["O", 0.6437, 0.8512, 0.9086], ["Y", 0.3471, 0.6784, 0.7503], ["Y", 0.4905, 0.6635, 0.8115], ["O", 0.9756, 0.2305, 0.7877], ["O", 0.7993, 0.1116, 0.7164], ["Y", 0.6687, 0.9536, 0.7495], ["Hf", 0.7477, 0.7162, 0.7408], ["O", 0.6626, 0.3383, 0.6543], ["O", 0.2814, 0.9905, 0.7756], ["O", 0.8755, 0.9169, 0.7571], ["Hf", 0.1956, 0.65, 0.9371], ["O", 0.7216, 0.9629, 0.7962], ["O", 0.9664, 0.5527, 0.8313], ["O", 0.5786, 0.5872, 0.9028], ["O", 0.1552, 0.8204, 0.6553], ["Y", 0.6894, 0.3932, 0.742], ["O", 0.9849, 0.7957, 0.7956], ["O", 0.7138, 0.7059, 0.827], ["O", 0.5597, 0.2157, 0.711], ["O", 0.0102, 0.4997, 0.6554], ["Hf", 0.6559, 0.0062, 0.9336], ["O", 0.0291, 0.5232, 0.9619], ["O", 0.8163, 0.1511, 0.9593], ["O", 0.5051, 0.9978, 0.9011], ["O", 0.6053, 0.5062, 0.7121], ["O", 0.162, 0.6719, 0.7073], ["Y", 0.3931, 0.4051, 0.7446], ["Hf", 0.914, 0.158, 0.8703], ["O", 0.0197, 0.0084, 0.6521], ["Y", 0.3338, 0.8734, 0.6825], ["O", 0.7633, 0.1607, 0.8428], ["Hf", 0.4303, 0.0656, 0.7439], ["Y", 0.1051, 0.9627, 0.8648], ["O", 0.3553, 0.6726, 0.9627], ["O", 0.1816, 0.8228, 0.9601], ["O", 0.5699, 0.852, 0.8482], ["Y", 0.7327, 0.2208, 0.6816], ["Y", 0.178, 0.4978, 0.6826], ["O", 0.1531, 0.3259, 0.9595], ["Y", 0.8065, 0.5842, 0.8071], ["Hf", 0.1822, 0.1587, 0.6751], ["O", 0.8163, 0.6754, 0.6547], ["Y", 0.894, 0.9314, 0.8072], ["O", 0.497, 0.2444, 0.9066], ["Hf", 0.5841, 0.9918, 0.8168], ["Hf", 0.5127, 0.3424, 0.6792], ["O", 0.3922, 0.3183, 0.8229], ["Y", 0.8926, 0.3412, 0.812], ["Y", 0.6327, 0.4479, 0.9283], ["O", 0.8669, 0.4506, 0.7718], ["O", 0.1547, 0.6533, 0.7701], ["Y", 0.0988, 0.9586, 0.7454], ["O", 0.6656, 0.8379, 0.6521], ["O", 0.6748, 0.553, 0.769], ["O", 0.5065, 0.0071, 0.9597], ["O", 0.7042, 0.343, 0.9593], ["O", 0.1061, 0.0718, 0.825], ["O", 0.1687, 0.3165, 0.6568], ["Y", 0.1883, 0.801, 0.804], ["O", 0.0021, 0.997, 0.9589], ["O", 0.4596, 0.903, 0.7302], ["Y", 0.8399, 0.9814, 0.6786], ["O", 0.3307, 0.4995, 0.7812], ["O", 0.0747, 0.4921, 0.9047], ["O", 0.1897, 0.2045, 0.7607], ["O", 0.8909, 0.9751, 0.8605], ["O", 0.3297, 0.5984, 0.848], ["Y", 0.9626, 0.6499, 0.6781], ["Y", 0.0048, 0.2058, 0.7418], ["O", 0.0532, 0.3237, 0.8467], ["O", 0.3696, 0.5644, 0.7136], ["O", 0.311, 0.1716, 0.9593], ["O", 0.4959, 0.4792, 0.6532], ["O", 0.3526, 0.1766, 0.6541], ["O", 0.8532, 0.4404, 0.7087], ["O", 0.6447, 0.8445, 0.9614], ["O", 0.6763, 0.3522, 0.8224], ["O", 0.586, 0.1016, 0.7775], ["O", 0.6991, 0.8119, 0.7098], ["Hf", 0.1439, 0.167, 0.9382], ["O", 0.9311, 0.7126, 0.7291], ["Y", 0.5395, 0.6601, 0.6793], ["Y", 0.7128, 0.7659, 0.8734], ["Y", 0.6267, 0.2132, 0.8756], ["O", 0.1679, 0.0251, 0.9104], ["O", 0.1916, 0.8257, 0.8519], ["O", 0.5221, 0.0215, 0.6584], ["Y", 0.8817, 0.3509, 0.934], ["Hf", 0.4865, 0.2268, 0.8075], ["O", 0.0857, 0.2214, 0.8991], ["Hf", 0.5164, 0.6746, 0.9349], ["O", 0.5735, 0.7277, 0.7612], ["O", 0.4148, 0.8159, 0.7992], ["O", 0.4731, 0.0791, 0.8374]]}, "structure_after_r2scan": {"lattice_angstrom": [[9.567, 5.524, 0.0], [-9.567, 5.524, 0.0], [0.0, 0.0, 45.698]], "sites_fractional": [["Ga", 0.0006, 0.4989, 0.6147], ["Ga", 0.1632, 0.8306, 0.6147], ["Ga", 0.0007, 0.9972, 0.6118], ["Ga", 0.1659, 0.3303, 0.6146], ["Ga", 0.3353, 0.6702, 0.6159], ["Ga", 0.3373, 0.1651, 0.6127], ["Ga", 0.4991, 0.4971, 0.6124], ["Ga", 0.6651, 0.8331, 0.6124], ["Ga", 0.5052, 0.0032, 0.6175], ["Ga", 0.6686, 0.3355, 0.6135], ["Ga", 0.8281, 0.6682, 0.6147], ["Ga", 0.8356, 0.1646, 0.6139], ["N", 0.168, 0.6658, 0.6006], ["N", 0.3347, 0.997, 0.6011], ["N", 0.1702, 0.1674, 0.5998], ["N", 0.3314, 0.5002, 0.6011], ["N", 0.4983, 0.8357, 0.6004], ["N", 0.5012, 0.3321, 0.5991], ["N", 0.6626, 0.6647, 0.599], ["N", 0.8344, 0.999, 0.5991], ["N", 0.6688, 0.1676, 0.6007], ["N", 0.8349, 0.5021, 0.6005], ["N", 0.9988, 0.8305, 0.5994], ["N", 0.0016, 0.3325, 0.6004], ["Ga", 0.1672, 0.6666, 0.5579], ["Ga", 0.3339, 0.9989, 0.558], ["Ga", 0.1674, 0.1673, 0.5571], ["Ga", 0.3327, 0.5006, 0.5578], ["Ga", 0.499, 0.8339, 0.5578], ["Ga", 0.5005, 0.3332, 0.5567], ["Ga", 0.6668, 0.6667, 0.5568], ["Ga", 0.8334, 0.0001, 0.5568], ["Ga", 0.6663, 0.1661, 0.5578], ["Ga", 0.8339, 0.5007, 0.5577], ["Ga", 0.9999, 0.8324, 0.5571], ["Ga", 0.0002, 0.3334, 0.5575], ["N", 0.0, 0.5, 0.5431], ["N", 0.1667, 0.8333, 0.5431], ["N", 0.0, 0.0, 0.5431], ["N", 0.1667, 0.3333, 0.5431], ["N", 0.3333, 0.6667, 0.5431], ["N", 0.3333, 0.1667, 0.5431], ["N", 0.5, 0.5, 0.5431], ["N", 0.6667, 0.8333, 0.5431], ["N", 0.5, 0.0, 0.5431], ["N", 0.6667, 0.3333, 0.5431], ["N", 0.8333, 0.6667, 0.5431], ["N", 0.8333, 0.1667, 0.5431], ["Ga", 0.0, 0.5, 0.5003], ["Ga", 0.1667, 0.8333, 0.5003], ["Ga", 0.0, 0.0, 0.5003], ["Ga", 0.1667, 0.3333, 0.5003], ["Ga", 0.3333, 0.6667, 0.5003], ["Ga", 0.3333, 0.1667, 0.5003], ["Ga", 0.5, 0.5, 0.5003], ["Ga", 0.6667, 0.8333, 0.5003], ["Ga", 0.5, 0.0, 0.5003], ["Ga", 0.6667, 0.3333, 0.5003], ["Ga", 0.8333, 0.6667, 0.5003], ["Ga", 0.8333, 0.1667, 0.5003], ["N", 0.1667, 0.6667, 0.4863], ["N", 0.3333, 1.0, 0.4863], ["N", 0.1667, 0.1667, 0.4863], ["N", 0.3333, 0.5, 0.4863], ["N", 0.5, 0.8333, 0.4863], ["N", 0.5, 0.3333, 0.4863], ["N", 0.6667, 0.6667, 0.4863], ["N", 0.8333, 1.0, 0.4863], ["N", 0.6667, 0.1667, 0.4863], ["N", 0.8333, 0.5, 0.4863], ["N", 0.0, 0.8333, 0.4863], ["N", 1.0, 0.3333, 0.4863], ["Ga", 0.1667, 0.6667, 0.4435], ["Ga", 0.3333, 1.0, 0.4435], ["Ga", 0.1667, 0.1667, 0.4435], ["Ga", 0.3333, 0.5, 0.4435], ["Ga", 0.5, 0.8333, 0.4435], ["Ga", 0.5, 0.3333, 0.4435], ["Ga", 0.6667, 0.6667, 0.4435], ["Ga", 0.8333, 1.0, 0.4435], ["Ga", 0.6667, 0.1667, 0.4435], ["Ga", 0.8333, 0.5, 0.4435], ["Ga", 0.0, 0.8333, 0.4435], ["Ga", 1.0, 0.3333, 0.4435], ["N", 0.0, 0.5, 0.4295], ["N", 0.1667, 0.8333, 0.4295], ["N", 0.0, 0.0, 0.4295], ["N", 0.1667, 0.3333, 0.4295], ["N", 0.3333, 0.6667, 0.4295], ["N", 0.3333, 0.1667, 0.4295], ["N", 0.5, 0.5, 0.4295], ["N", 0.6667, 0.8333, 0.4295], ["N", 0.5, 0.0, 0.4295], ["N", 0.6667, 0.3333, 0.4295], ["N", 0.8333, 0.6667, 0.4295], ["N", 0.8333, 0.1667, 0.4295], ["Ga", 0.0, 0.5, 0.3866], ["Ga", 0.1667, 0.8333, 0.3866], ["Ga", 0.0, 0.0, 0.3866], ["Ga", 0.1667, 0.3333, 0.3866], ["Ga", 0.3333, 0.6667, 0.3866], ["Ga", 0.3333, 0.1667, 0.3866], ["Ga", 0.5, 0.5, 0.3866], ["Ga", 0.6667, 0.8333, 0.3866], ["Ga", 0.5, 0.0, 0.3866], ["Ga", 0.6667, 0.3333, 0.3866], ["Ga", 0.8333, 0.6667, 0.3866], ["Ga", 0.8333, 0.1667, 0.3866], ["N", 0.1667, 0.6667, 0.3726], ["N", 0.3333, 1.0, 0.3726], ["N", 0.1667, 0.1667, 0.3726], ["N", 0.3333, 0.5, 0.3726], ["N", 0.5, 0.8333, 0.3726], ["N", 0.5, 0.3333, 0.3726], ["N", 0.6667, 0.6667, 0.3726], ["N", 0.8333, 1.0, 0.3726], ["N", 0.6667, 0.1667, 0.3726], ["N", 0.8333, 0.5, 0.3726], ["N", 0.0, 0.8333, 0.3726], ["N", 1.0, 0.3333, 0.3726], ["H", 0.3333, 1.0, 0.3503], ["H", 0.1667, 0.1667, 0.3503], ["H", 0.3333, 0.5, 0.3503], ["H", 0.5, 0.8333, 0.3503], ["H", 0.6667, 0.6667, 0.3503], ["H", 0.6667, 0.1667, 0.3503], ["H", 0.8333, 0.5, 0.3503], ["H", 0.0, 0.8333, 0.3503], ["H", 1.0, 0.3333, 0.3503], ["Ga", 0.0016, 0.5039, 0.002], ["Ga", 0.1693, 0.833, 0.0004], ["Ga", 0.9975, 0.9982, 0.0004], ["Ga", 0.1647, 0.3359, 0.9994], ["Ga", 0.337, 0.6683, 0.0027], ["Ga", 0.3308, 0.1699, 0.9996], ["Ga", 0.4997, 0.5011, 0.9994], ["Ga", 0.6642, 0.8346, 0.0009], ["Ga", 0.5001, 0.0013, 0.0003], ["Ga", 0.6708, 0.333, 0.9988], ["Ga", 0.8286, 0.6625, 0.9971], ["Ga", 0.8306, 0.1641, 0.9995], ["N", 0.1696, 0.6684, 0.0152], ["N", 0.3334, 0.0035, 0.0135], ["N", 0.1635, 0.1672, 0.0139], ["N", 0.3328, 0.498, 0.0143], ["N", 0.5001, 0.8368, 0.0154], ["N", 0.5019, 0.3342, 0.0126], ["N", 0.6668, 0.668, 0.0135], ["N", 0.833, 0.9998, 0.0139], ["N", 0.6666, 0.1666, 0.0142], ["N", 0.8332, 0.5018, 0.014], ["N", 0.9984, 0.8306, 0.0126], ["N", 0.9969, 0.3326, 0.0137], ["Ga", 0.1671, 0.6671, 0.0575], ["Ga", 0.3336, 0.0007, 0.0565], ["Ga", 0.1663, 0.1669, 0.0566], ["Ga", 0.3333, 0.4991, 0.0569], ["Ga", 0.5004, 0.8344, 0.0575], ["Ga", 0.5007, 0.3335, 0.056], ["Ga", 0.6672, 0.6668, 0.0563], ["Ga", 0.8334, 0.0002, 0.0568], ["Ga", 0.6668, 0.167, 0.0566], ["Ga", 0.8328, 0.5005, 0.0565], ["Ga", 0.9991, 0.8322, 0.0561], ["Ga", 0.9995, 0.3328, 0.0566], ["N", 0.0, 0.5, 0.0708], ["N", 0.1667, 0.8333, 0.0708], ["N", 0.0, 0.0, 0.0708], ["N", 0.1667, 0.3333, 0.0708], ["N", 0.3333, 0.6667, 0.0708], ["N", 0.3333, 0.1667, 0.0708], ["N", 0.5, 0.5, 0.0708], ["N", 0.6667, 0.8333, 0.0708], ["N", 0.5, 0.0, 0.0708], ["N", 0.6667, 0.3333, 0.0708], ["N", 0.8333, 0.6667, 0.0708], ["N", 0.8333, 0.1667, 0.0708], ["Ga", 0.0, 0.5, 0.1137], ["Ga", 0.1667, 0.8333, 0.1137], ["Ga", 0.0, 0.0, 0.1137], ["Ga", 0.1667, 0.3333, 0.1137], ["Ga", 0.3333, 0.6667, 0.1137], ["Ga", 0.3333, 0.1667, 0.1137], ["Ga", 0.5, 0.5, 0.1137], ["Ga", 0.6667, 0.8333, 0.1137], ["Ga", 0.5, 0.0, 0.1137], ["Ga", 0.6667, 0.3333, 0.1137], ["Ga", 0.8333, 0.6667, 0.1137], ["Ga", 0.8333, 0.1667, 0.1137], ["N", 0.1667, 0.6667, 0.1277], ["N", 0.3333, 1.0, 0.1277], ["N", 0.1667, 0.1667, 0.1277], ["N", 0.3333, 0.5, 0.1277], ["N", 0.5, 0.8333, 0.1277], ["N", 0.5, 0.3333, 0.1277], ["N", 0.6667, 0.6667, 0.1277], ["N", 0.8333, 1.0, 0.1277], ["N", 0.6667, 0.1667, 0.1277], ["N", 0.8333, 0.5, 0.1277], ["N", 0.0, 0.8333, 0.1277], ["N", 1.0, 0.3333, 0.1277], ["Ga", 0.1667, 0.6667, 0.1705], ["Ga", 0.3333, 1.0, 0.1705], ["Ga", 0.1667, 0.1667, 0.1705], ["Ga", 0.3333, 0.5, 0.1705], ["Ga", 0.5, 0.8333, 0.1705], ["Ga", 0.5, 0.3333, 0.1705], ["Ga", 0.6667, 0.6667, 0.1705], ["Ga", 0.8333, 1.0, 0.1705], ["Ga", 0.6667, 0.1667, 0.1705], ["Ga", 0.8333, 0.5, 0.1705], ["Ga", 0.0, 0.8333, 0.1705], ["Ga", 1.0, 0.3333, 0.1705], ["N", 0.0, 0.5, 0.1845], ["N", 0.1667, 0.8333, 0.1845], ["N", 0.0, 0.0, 0.1845], ["N", 0.1667, 0.3333, 0.1845], ["N", 0.3333, 0.6667, 0.1845], ["N", 0.3333, 0.1667, 0.1845], ["N", 0.5, 0.5, 0.1845], ["N", 0.6667, 0.8333, 0.1845], ["N", 0.5, 0.0, 0.1845], ["N", 0.6667, 0.3333, 0.1845], ["N", 0.8333, 0.6667, 0.1845], ["N", 0.8333, 0.1667, 0.1845], ["Ga", 0.0, 0.5, 0.2273], ["Ga", 0.1667, 0.8333, 0.2273], ["Ga", 0.0, 0.0, 0.2273], ["Ga", 0.1667, 0.3333, 0.2273], ["Ga", 0.3333, 0.6667, 0.2273], ["Ga", 0.3333, 0.1667, 0.2273], ["Ga", 0.5, 0.5, 0.2273], ["Ga", 0.6667, 0.8333, 0.2273], ["Ga", 0.5, 0.0, 0.2273], ["Ga", 0.6667, 0.3333, 0.2273], ["Ga", 0.8333, 0.6667, 0.2273], ["Ga", 0.8333, 0.1667, 0.2273], ["N", 0.1667, 0.6667, 0.2413], ["N", 0.3333, 1.0, 0.2413], ["N", 0.1667, 0.1667, 0.2413], ["N", 0.3333, 0.5, 0.2413], ["N", 0.5, 0.8333, 0.2413], ["N", 0.5, 0.3333, 0.2413], ["N", 0.6667, 0.6667, 0.2413], ["N", 0.8333, 1.0, 0.2413], ["N", 0.6667, 0.1667, 0.2413], ["N", 0.8333, 0.5, 0.2413], ["N", 0.0, 0.8333, 0.2413], ["N", 1.0, 0.3333, 0.2413], ["H", 0.3333, 1.0, 0.2637], ["H", 0.1667, 0.1667, 0.2637], ["H", 0.3333, 0.5, 0.2637], ["H", 0.5, 0.8333, 0.2637], ["H", 0.6667, 0.6667, 0.2637], ["H", 0.6667, 0.1667, 0.2637], ["H", 0.8333, 0.5, 0.2637], ["H", 0.0, 0.8333, 0.2637], ["H", 1.0, 0.3333, 0.2637], ["O", 0.7808, 0.163, 0.9019], ["Y", 0.3628, 0.0421, 0.929], ["Y", 0.0006, 0.8156, 0.9337], ["O", 0.2593, 0.9896, 0.7148], ["Y", 0.216, 0.4449, 0.8806], ["O", 0.9154, 0.7631, 0.8864], ["O", 0.5085, 0.5175, 0.959], ["Y", 0.369, 0.8018, 0.8719], ["O", 0.3438, 0.6735, 0.6577], ["O", 0.075, 0.4144, 0.7286], ["O", 0.8236, 0.6556, 0.9565], ["O", 0.4707, 0.2617, 0.7633], ["Hf", 0.0063, 0.5475, 0.7388], ["O", 0.342, 0.644, 0.9082], ["Y", 0.9875, 0.6082, 0.8762], ["O", 0.0363, 0.0704, 0.7088], ["O", 0.3282, 0.2883, 0.7034], ["Y", 0.1781, 0.2809, 0.8058], ["O", 0.7861, 0.429, 0.8974], ["O", 0.8375, 0.1532, 0.654], ["O", 0.1672, 0.7662, 0.9071], ["O", 0.6341, 0.848, 0.908], ["Y", 0.337, 0.6747, 0.7505], ["Y", 0.4819, 0.6614, 0.8114], ["O", 0.9661, 0.2272, 0.7876], ["O", 0.7912, 0.1078, 0.7162], ["Y", 0.6587, 0.9488, 0.749], ["Hf", 0.7385, 0.7125, 0.7407], ["O", 0.6554, 0.3351, 0.6542], ["O", 0.2724, 0.9865, 0.7753], ["O", 0.8668, 0.9134, 0.757], ["Hf", 0.1897, 0.6474, 0.9369], ["O", 0.7114, 0.9576, 0.7958], ["O", 0.9587, 0.5506, 0.8311], ["O", 0.5695, 0.5836, 0.9024], ["O", 0.15, 0.8163, 0.655], ["Y", 0.6809, 0.3899, 0.7421], ["O", 0.9752, 0.7917, 0.7955], ["O", 0.7051, 0.7035, 0.8266], ["O", 0.5509, 0.2125, 0.7108], ["O", 0.0048, 0.4972, 0.6551], ["Hf", 0.6508, 0.0045, 0.9334], ["O", 0.0244, 0.5201, 0.9616], ["O", 0.8132, 0.1497, 0.9589], ["O", 0.4993, 0.9963, 0.9007], ["O", 0.5984, 0.5046, 0.712], ["O", 0.1546, 0.6686, 0.7073], ["Y", 0.3848, 0.4032, 0.7449], ["Hf", 0.907, 0.1557, 0.8701], ["O", 0.0142, 0.0084, 0.652], ["Y", 0.3271, 0.8711, 0.6827], ["O", 0.7554, 0.1567, 0.8424], ["Hf", 0.4208, 0.0623, 0.7436], ["Y", 0.0964, 0.96, 0.8645], ["O", 0.3498, 0.6704, 0.9624], ["O", 0.1791, 0.8223, 0.9598], ["O", 0.5608, 0.8478, 0.8476], ["Y", 0.7248, 0.2173, 0.6819], ["Y", 0.1709, 0.4947, 0.6828], ["O", 0.1526, 0.3249, 0.9591], ["Y", 0.7972, 0.5803, 0.8073], ["Hf", 0.1762, 0.1566, 0.6754], ["O", 0.8147, 0.6745, 0.6541], ["Y", 0.8842, 0.9275, 0.8073], ["O", 0.4905, 0.2435, 0.9061], ["Hf", 0.5757, 0.989, 0.8164], ["Hf", 0.5063, 0.3409, 0.6793], ["O", 0.3843, 0.3173, 0.8223], ["Y", 0.884, 0.3387, 0.812], ["Y", 0.6269, 0.4459, 0.9279], ["O", 0.8583, 0.447, 0.7718], ["O", 0.1447, 0.6494, 0.77], ["Y", 0.0899, 0.9562, 0.7457], ["O", 0.6611, 0.8336, 0.652], ["O", 0.6669, 0.5501, 0.769], ["O", 0.5033, 0.007, 0.9595], ["O", 0.6981, 0.3409, 0.9589], ["O", 0.0975, 0.0692, 0.8248], ["O", 0.1643, 0.3146, 0.6565], ["Y", 0.1785, 0.7963, 0.804], ["O", 0.9995, 0.9957, 0.9587], ["O", 0.4495, 0.8992, 0.7298], ["Y", 0.8335, 0.9795, 0.6787], ["O", 0.3204, 0.4962, 0.7812], ["O", 0.0676, 0.4893, 0.9044], ["O", 0.1812, 0.2019, 0.7607], ["O", 0.8823, 0.9724, 0.8603], ["O", 0.3181, 0.5958, 0.8479], ["Y", 0.9564, 0.6467, 0.6783], ["Y", 0.9952, 0.2019, 0.7419], ["O", 0.0461, 0.3204, 0.8465], ["O", 0.3613, 0.5617, 0.7137], ["O", 0.308, 0.1701, 0.959], ["O", 0.4925, 0.4789, 0.653], ["O", 0.3464, 0.1752, 0.6541], ["O", 0.8436, 0.436, 0.7086], ["O", 0.6406, 0.8423, 0.961], ["O", 0.6666, 0.3477, 0.8217], ["O", 0.5766, 0.0965, 0.777], ["O", 0.6913, 0.81, 0.7098], ["Hf", 0.1403, 0.1647, 0.9379], ["O", 0.9226, 0.709, 0.7289], ["Y", 0.5312, 0.6578, 0.6795], ["Y", 0.7042, 0.7628, 0.873], ["Y", 0.6199, 0.2108, 0.8752], ["O", 0.164, 0.0237, 0.91], ["O", 0.1829, 0.8222, 0.8518], ["O", 0.5143, 0.0171, 0.658], ["Y", 0.8754, 0.349, 0.9337], ["Hf", 0.4751, 0.2219, 0.8074], ["O", 0.079, 0.2174, 0.8988], ["Hf", 0.5097, 0.6722, 0.9347], ["O", 0.5632, 0.7228, 0.7609], ["O", 0.4055, 0.8127, 0.7988], ["O", 0.4648, 0.0759, 0.8374]]}, "definitions": "The barrier for holes is the channel's valence edge less the insulator's, and that for electrons is the insulator's conduction edge less the channel's. By our own rule, the glass's valence edge passes over one filled level for every 20 anions, which in oxides usually puts it 0.2 to 0.7 eV under the highest, and with nitrogen can put it further. Its conduction edge passes over up to as many empty levels that are spread over fewer than ten atoms.", "run_times": ["r²SCAN and HSE06 on the channel's crystal (4 atoms): 11 s on 16 vCPUs (Intel Xeon).", "melt, quench and vibrations of the glass with PET-MAD, 6 runs (98 atoms): 1,055 to 2,148 s each on 4 vCPUs (AMD EPYC, Intel Xeon).", "r²SCAN relaxation of the glass in the DFT code, 6 runs (98 atoms): 150 to 453 s each on 16 vCPUs (AMD EPYC, Intel Xeon).", "levels of the glass in the DFT code, once with HSE06 and twice with dielectric-dependent PBE0, 6 runs (98 atoms): 297 to 705 s each on 16 vCPUs (AMD EPYC, Intel Xeon).", "melt and quench of the insulator on the channel with PET-MAD, 10 runs (283 atoms): 652 to 1,603 s each on 16 vCPUs (AMD EPYC, Intel Xeon).", "r²SCAN relaxation of the stack in the DFT code, 10 runs (373 atoms): 377 to 908 s each on 16 vCPUs (AMD EPYC, Intel Xeon)."]}